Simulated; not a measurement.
{"formula": "CaPt2Si4", "space_group": "Pnma", "property": "relaxed structure and formation energy", "method": {"name": "r²SCAN", "program": "dft", "known_error": "On alloys and other crystals with few anions or none in our tests, it missed measured formation enthalpies by 0.05 eV per atom and volumes by 1.5% on average. Its competing phases and elements may have used any of our builds. Put on one zero, their energies agreed within 0.13 meV per atom in nine of ten, but about one magnetic run in fifty ended in another state."}, "notes": ["A learned potential took the relaxation's first steps, and DFT finished it. No distortion of lower symmetry was looked for, except any that an order of spins or orbitals brings, so the crystal may be unstable against one.", "The values with spin–orbit coupling rest on a further run, with no atom moved. All the others leave it out.", "The hull is built from a list of measured and predicted phases of these elements, in the same method. Most of those were relaxed by a learned potential and then loosely by DFT, which in a few left the potential's cell as it was.", "In our tests the cohesive energies of 22 transition metals missed by 0.4 eV per atom on average, and a compound carries its elements' errors in proportion.", "The states at the Fermi level are averaged over about 0.1 eV.", "A label such as Pt1 counts that element's sites, in the structure's order.", "The formation energy is relative to fcc Ca, fcc Pt and diamond Si.", "Our list of phases has no other structure of this formula, so none was compared."], "values": {"formation_energy_eV_per_atom": -0.622, "energy_above_hull_meV_per_atom": 106, "cohesive_energy_eV_per_atom": 5.21, "band_gap_eV": 0.0, "states_at_fermi_level_per_eV_per_atom": 0.1, "unenhanced_sommerfeld_coefficient_mJ_per_K2_per_mol_of_atoms": 0.22, "density_g_per_cm3": 7.99, "volume_Å3_per_atom": 16.1, "magnetic_order": "none", "formation_energy_with_spin_orbit_eV_per_atom": -0.618, "band_gap_with_spin_orbit_eV": 0.0, "states_at_fermi_level_with_spin_orbit_per_eV_per_atom": 0.1, "dimensions_of_bonding": 3, "is_polar": false, "nearest_neighbours_Å": {"Pt–Si": 2.44, "Ca–Si": 2.9}, "neighbours": {"Ca": "10 Si at 2.90 to 3.15 Å and 6 Pt at 3.19 to 3.28 Å", "Pt1 and Pt2": "7 Si at 2.44 to 2.59 Å and 3 Ca at 3.19 to 3.28 Å", "Si1": "4 Pt (1 at 2.44, 1 at 2.49 and 2 at 2.57 Å), 1 Si at 2.61 Å and 1 Ca at 3.15 Å [4 more Si at 2.98 to 3.01 Å]", "Si2 and Si4": "3 Pt at 2.49 to 2.56 Å, 2 Si at 2.60 to 2.61 Å and 3 Ca at 2.90 to 3.09 Å [2 more Si at 3.05 to 3.08 Å]", "Si3": "4 Pt (1 at 2.53, 2 at 2.57 and 1 at 2.59 Å), 1 Si at 2.60 Å and 3 Ca (2 at 3.03 and 1 at 3.11 Å) [4 more Si at 2.98 to 3.08 Å]"}, "shortest_distances_of_other_pairs_Å": {"Pt–Pt": 3.97}, "lowest_mixture_of_other_formulas": [{"formula": "Ca2Pt3Si5", "space_group": "Ibam", "share_of_atoms": 0.714, "formation_energy_eV_per_atom": -0.881, "structure_is_from": "the Materials Project"}, {"formula": "PtSi", "space_group": "Pnma", "share_of_atoms": 0.143, "formation_energy_eV_per_atom": -0.69, "structure_is_from": "the Materials Project"}, {"formula": "Si", "share_of_atoms": 0.143}], "energy_above_that_mixture_meV_per_atom": 106}, "structure": {"cell": {"a": 16.303, "b": 4.263, "c": 6.487}, "sites": [["Ca", "4c", 0.1428, 0.25, 0.0125], ["Pt", "4c", 0.2119, 0.25, 0.5375], ["Pt", "4c", 0.471, 0.25, 0.7481], ["Si", "4c", 0.0627, 0.25, 0.454], ["Si", "4c", 0.3111, 0.25, 0.2313], ["Si", "4c", 0.3197, 0.25, 0.8315], ["Si", "4c", 0.4627, 0.25, 0.361]], "relaxed_in": "r²SCAN", "before_relaxation": {"source": "a calculated one from the Alexandria database", "space_group": "Pnma", "cell": {"a": 16.362, "b": 4.309, "c": 6.506}, "sites": [["Ca", "4c", 0.1426, 0.25, 0.0142], ["Pt", "4c", 0.213, 0.25, 0.5392], ["Pt", "4c", 0.4713, 0.25, 0.7472], ["Si", "4c", 0.0635, 0.25, 0.4547], ["Si", "4c", 0.3117, 0.25, 0.2316], ["Si", "4c", 0.3199, 0.25, 0.8322], ["Si", "4c", 0.462, 0.25, 0.3584]]}}, "notes_on_the_results": {"notes": ["No moments survive from a start with parallel spins."]}, "run_times": {"relaxation_and_ground_state": ["The learned potential PET-MAD, first guess at the structure, which DFT may not use (28 atoms): 12 s on 4 vCPUs (Intel Xeon).", "r²SCAN single point (28 atoms, 24 k-points, spin-polarised): 29 s on 4 vCPUs (Intel Xeon).", "r²SCAN single point, 3 runs (28 atoms): from 12 s (80 k-points, light settings) to 24 s (192 k-points) on 16 vCPUs (Intel Xeon), summing to 57 s.", "r²SCAN relaxation (28 atoms, 100 k-points, 8 steps): 32 s on 16 vCPUs (Intel Xeon).", "r²SCAN single point with band energies (28 atoms, 100 k-points, bands at 126 k-points): 55 s on 16 vCPUs (AMD EPYC).", "r²SCAN single point with density of states (28 atoms, 64 k-points, 512-point k-mesh for the density of states): 31 s on 16 vCPUs (Intel Xeon).", "r²SCAN+SOC single point with density of states (28 atoms, 64 k-points, 512-point k-mesh for the density of states): 2.2 min on 16 vCPUs (Intel Xeon).", "Together these used 85 vCPU-minutes."]}}